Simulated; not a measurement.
{"formula": "RbPd2F5", "space_group": "Imma", "property": "altermagnetism and spin splitting", "method": {"name": "r²SCAN", "program": "dft", "known_error": "Its classing of a given order agreed with a second analysis for all 137 antiferromagnets in our tests, and r²SCAN overstated the largest splitting by 40% in the one metal that we set against photoemission (Yang et al., arXiv:2405.12575)."}, "notes": ["A mean splitting is over a k-mesh with points where symmetry allows no splitting, which in our tests made it typically 5% too low, and can hide most of a small one.", "The remaining notes are on the crystal's structure and ground state.", "r²SCAN can choose the wrong magnetic order, or give one to a crystal that really has none."], "caution": "The crystal's structure or ground state is in some doubt; see the notes after the results.", "values": {"is_altermagnet": true, "largest_spin_moment_within_a_sphere_μB": 1.36, "wave_type": "d", "mean_splitting_in_the_top_1_eV_of_filled_states_eV": 0.049, "mean_splitting_in_the_bottom_1_eV_of_empty_states_eV": 0.084, "largest_splitting_in_those_filled_states_eV": 0.353, "is_clearly_below_other_sorts_of_order": true, "best_other_order_less_best_altermagnet_meV_per_magnetic_atom": 1.6}, "structure": {"cell": {"a": 6.306, "b": 7.747, "c": 10.636}, "sites": [["Rb", "4e", 0, 0.25, 0.6007], ["Pd", "4a", 0, 0, 0], ["Pd", "4c", 0.25, 0.25, 0.25], ["F", "4e", 0, 0.25, 0.9098], ["F", "16j", 0.2341, 0.0705, 0.381]], "relaxed_in": "r²SCAN", "starting_structure": "a calculated one from the Materials Project"}, "ground_state": {"method": "r²SCAN", "program": "dft", "energy_above_hull_meV_per_atom": 4, "magnetic_order": "antiferromagnetic"}, "notes_on_the_results": {"notes": ["In the calculated order, spins are opposed in all of the Pd1–Pd1 pairs at 3.87 Å. An element's sites are numbered as they come in the structure. The real crystal's pattern can be another.", "It is an altermagnet, of d-wave type. No translation or inversion takes one spin's atoms to the other's, but a twofold rotation does. So the two spins' bands are split, with a sign that changes across two surfaces through Γ. Of the orders that were searched, the best that isn't an altermagnet lies 1.6 meV per magnetic atom higher. That compares the best order of each sort on the structure and k-points of the search's rougher runs, and so leaves out what each gains by relaxing. The two oppose about the same shares of the near pairs of spins, so a list of orders by those shares may show them as one. An order that alternates from cell to cell is no altermagnet. For each of the 4 distinct ways to double the cell, the one that is most like this order was also run, with no atom moved from this order's own relaxed structure. The lowest of those, which alternates across the (101) planes, lies 1.6 meV per magnetic atom higher. The energy that is given for the best other order counts the lowest of the doubled cells too.", "The splittings leave out spin–orbit coupling, and are between each band and the same band of the other spin at its k-point. The largest splitting found in the top 1 eV of the filled states is 0.35 eV, between −1.03 and −0.68 eV from the valence top, at the zone-boundary point k = (0, 0.5, 0.5). Bands are paired in order of energy, which understates a splitting where they cross. Here k is in the reciprocal axes of the conventional cell.", "The remaining notes are on the crystal's structure and ground state.", "Without a U, the gap in r²SCAN of a compound with moments on an open d shell can be several times too narrow."]}, "run_times": {"this_property": ["r²SCAN single point, 5 runs (spin-polarised): from 12 s (16 atoms, 128 k-points) to 48 s (32 atoms, 64 k-points) on 16 vCPUs (AMD EPYC), summing to 2.5 min."]}}